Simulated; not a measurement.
{"step": "MoO2(acac)2* + O* → MoO2(acac)* + CH3C(O)2CHC(CH3)O*", "abbreviations": {"acac": "acetylacetonate, C5H7O2"}, "face": "Mo(111)", "about": "Part of a network of reactions for the thermal atomic layer deposition of Mo on itself. The slab was cut from the crystal at rev-vdW-DF2's lattice (a = 3.149 Å), and is 9.7 Å thick, with its lowest 50% of atoms held. In rev-vdW-DF2 its surface energy is 8% above that of the lowest face that was tried, (110). In rev-vdW-DF2's tests of this slab with Cl, CO and an adatom, a finer k-mesh than the energies' moved an energy of adsorption by up to 0.03 eV (1.5%), a wider cell (where the site was the same) by 0.010 eV (0.6%), and more held layers by 0.06 eV (3.7%), where the percentages are of those energies' mean size.", "method": "Plane-wave PAW DFT in our DFT code. rev-vdW-DF2 made the structures and vibrations, from starts that learned potentials proposed, and r²SCAN+rVV10, optB88-vdW and RPBE are single points on those structures. optB88-vdW is close kin to rev-vdW-DF2, so their agreement shows little, and RPBE has no dispersion, so it binds large fragments too weakly. A star marks what is adsorbed. Each fragment is alone in its cell on a clean face, where a film that grows is crowded and rough. Energies are electronic, with no zero-point energy unless they say so. The slab is Mo108, with its lowest 54 atoms held, in a cell of 1.55 nm² by 30 Å, with a dipole correction. Its k-mesh is 2×2 shifted for structures and 2×2 shifted for energies, which are extrapolated from a Gaussian smearing of 0.2 eV. Each energy had a search for lower electronic states. rev-vdW-DF2's also tested for a magnet, and the other methods have spin only where it found one. Wavenumbers are with the slab held still, so by the reduced mass the stretch of a bond to one of its atoms is too low, by up to about half where that atom is much the lighter. Reactants and products are each at their lowest found, and apart, from runs that aren't among those timed here. For a metal complex that any cycle doses, a whole silane, H2, O2, O3 and N2O, that is only among the forms in which it lands from the gas. Atoms count as bonded within 1.22 times the sum of their covalent radii plus 0.1 Å, and hollows of different stacking aren't told apart.", "search": "The learned potential PET-MAD began 64 scans, and refined the lowest, which it also tried at 24 other places. Another learned potential climbed from 32 copies of the lowest tops. DFT tried 2 of the lowest paths, and a lower one may exist. Moves between sites and conformers are taken to be faster than the step. One calculator jumped between all these structures, which is the likely cause of any warning on its trajectory's energy.", "known_errors": ["Against 15 barriers of small molecules on Ru, Rh, Ir and NiAl, derived from measurements (three are those of functionals that match molecular beams, one of them RPBE), the mean absolute error was 0.41 eV (46% of the mean size) in rev-vdW-DF2, 0.50 (55%) in r²SCAN+rVV10, 0.35 (39%) in optB88-vdW and 0.16 (18%) in RPBE. On average rev-vdW-DF2 put the 7 from the gas 0.56 eV (77%) too low, the 5 splittings on the surface 0.29 eV (31%) too low and the 3 recombinations 0.28 eV (22%) too high. In rev-vdW-DF2, 29 differences between them of over 0.2 eV (0.87 on average) were 58% off, and 86% had the right sign. So rev-vdW-DF2 missed our pass mark (0.2 eV and 25%, with differences under 50% off and 85% right in sign). RPBE met it. Trends between faces are barely tested. No measured case had a halogen, a precursor or a large ligand, or was on Mo or a silicide.", "In all 26 whole reactions that were checked against tabulated enthalpies (of metal halides, carbonyls and RuO₄), all four methods put the way from the gaseous precursor to the film too far uphill, by a mean 1.6 to 1.9 eV a molecule (47% to 57% of the mean size). Their spread doesn't show this error, and how it's shared among the steps is unknown.", "A random 162 steps were searched again on PET-MAD alone, about three times as hard and from another seed. In rev-vdW-DF2 its top was over 0.1 eV lower (about 14% of a typical barrier) in 24, and that much higher in 11. Only 10 of the lower ones were converged saddles that lead to the products, and those were at most 0.5 eV lower.", "As a test of the program alone, VASP made r²SCAN+rVV10 single points on the same structures for 1099 steps of smaller fragments without spin. Its barriers differed from our DFT code's by a mean 0.004 eV (0.6% of their mean size), and by at most 0.03."], "outcome": "The top is a saddle that was converged on DFT's forces, with a negative curvature along its mode. DFT relaxations from its two sides gave the structures before and after it. Those could stop at 0.05 eV/Å, so either may be a shelf and no true minimum. It's the highest point of a path of several stages, not all of which DFT followed.", "top_above_the_reactants_eV": {"rev-vdW-DF2": 1.34, "r²SCAN+rVV10": 1.37, "optB88-vdW": 1.29, "RPBE": 1.14, "range": "0.23 eV, 18% of their mean size (0.08 eV without RPBE)"}, "reaction_energy_eV": {"rev-vdW-DF2": -0.54, "r²SCAN+rVV10": -0.64, "optB88-vdW": -0.44, "RPBE": -0.37, "range": "0.27 eV, 54% of their mean size (0.20 eV without RPBE)", "signs": "agree"}, "rates": {"about": "By transition-state theory, at kT/h over the highest in free energy of the top and the two sides, with no tunnelling, diffusion or count of equivalent paths. Where two fragments meet, a constant is per site, and is to be multiplied by both coverages. The adsorbate's atoms vibrate harmonically on a rigid slab, with imaginary modes and those under 50 cm⁻¹ raised to that, which understates the entropy of what is loosely bound.", "°C": [200, 300, 400], "forward": {"rev-vdW-DF2_zero_point_change_to_the_top_eV": 0.04, "rev-vdW-DF2_prefactor_over_the_top_at_300_°C_per_s": "4.6e+12", "log10_rate_constant_per_s": {"rev-vdW-DF2": [-2.1, 0.5, 2.3], "r²SCAN+rVV10": [-2.4, 0.3, 2.1], "optB88-vdW": [-1.6, 0.9, 2.6], "RPBE": [0.1, 2.3, 3.8], "range": [2.5, 2.0, 1.7], "range_without_RPBE": [0.8, 0.6, 0.5]}}, "backward": {"rev-vdW-DF2_zero_point_change_to_the_top_eV": -0.01, "rev-vdW-DF2_prefactor_over_the_top_at_300_°C_per_s": "5.4e+13", "log10_rate_constant_per_s": {"rev-vdW-DF2": [-6.2, -2.7, -0.2], "r²SCAN+rVV10": [-7.5, -3.8, -1.2], "optB88-vdW": [-4.7, -1.4, 0.8], "RPBE": [-2.2, 0.6, 2.6], "range": [5.3, 4.4, 3.8], "range_without_RPBE": [2.8, 2.4, 2.0]}}}, "in_rev-vdW-DF2": {"apart": {"MoO2(acac)2*": "Mo to 6 Mo; C to 1 Mo (×5); H to 1 Mo (×3); O to 2 Mo (×3); O to 1 Mo (×2)", "O*": "O to 4 Mo", "MoO2(acac)*": "Mo to 7 Mo; C to 2 Mo; O to 1 Mo (×2); C to 1 Mo; O to 2 Mo (×2)", "CH3C(O)2CHC(CH3)O*": "C to 1 Mo (×2); H to 1 Mo; C to 2 Mo; O to 2 Mo (×2); O to 1 Mo"}, "along_the_path": {"before": {"eV_against_the_top_on_the_structures_mesh": -0.55, "parting_Mo1–O15_Å": 2.36, "forming_C10–O32_Å": 1.38, "bonded": "Mo to 6 Mo; C to 2 Mo; O to 2 Mo (×4); C to 1 Mo (×2); H to 1 Mo (×2); O to 1 Mo (×2)"}, "top": {"eV_against_the_top_on_the_structures_mesh": 0.0, "parting_Mo1–O15_Å": 3.27, "forming_C10–O32_Å": 1.42, "bonded": "Mo to 7 Mo; C to 2 Mo; O to 2 Mo (×4); C to 1 Mo (×2); H to 1 Mo (×2); O to 1 Mo (×2)"}, "after": {"eV_against_the_top_on_the_structures_mesh": -0.09, "parting_Mo1–O15_Å": 3.48, "forming_C10–O32_Å": 1.45, "bonded": "Mo to 7 Mo; C to 2 Mo; O to 2 Mo (×5); C to 1 Mo (×2); H to 1 Mo; O to 1 Mo"}}, "at_the_top": {"bonds_to_the_slab_Å": {"Mo1–Mo(s)": [2.72, 2.85, 2.94, 3.04, 3.08, 3.24, 3.43], "C6–Mo(s)": [2.53, 2.57], "O7–Mo(s)": [2.14, 2.18], "C8–Mo(s)": [2.27], "O15–Mo(s)": [2.15, 2.23], "C25–Mo(s)": [2.58], "H26–Mo(s)": [2.17], "H28–Mo(s)": [2.13], "O29–Mo(s)": [2.24, 2.41], "O30–Mo(s)": [1.84], "O31–Mo(s)": [2.03, 2.13], "O32–Mo(s)": [1.99]}, "own_bonds_Å": {"C2–C6": 1.51, "C6–O7": 1.37, "C6–C8": 1.42, "C8–C10": 1.53, "C10–C11": 1.53, "C10–O15": 1.44, "C16–C20": 1.5, "Mo1–O21": 2.04, "C20–O21": 1.3, "C20–C22": 1.4, "C22–C24": 1.39, "C24–C25": 1.47, "C25–H28": 1.15, "Mo1–O29": 2.25, "C24–O29": 1.34, "Mo1–O30": 1.98, "Mo1–O31": 1.96, "C10–O32": 1.42}, "bader_charge_e": -3.63, "bader_charges_e": {"Mo1": 1.38, "C2": 0.03, "C6": 0.39, "O7": -1.12, "C8": -0.2, "C10": 0.95, "C11": 0.04, "O15": -1.1, "C16": 0.03, "C20": 0.7, "O21": -1.12, "C22": -0.02, "C24": 0.56, "C25": -0.07, "O29": -1.2, "O30": -0.94, "O31": -1.04, "O32": -1.09}, "work_function_eV": {"clean": 4.27, "with_it": 3.58}, "d_band_centre_of_the_bonded_atoms_when_clean_eV": -0.15, "largest_move_of_a_slab_atom_Å": 0.2, "wavenumbers_cm-1": "94i 58 79 81 82 99 119 124 136 137 156 162 166 177 185 196 201 214 232 246 249 262 286 290 291 315 348 374 415 421 432 435 452 471 482 508 521 525 538 547 581 623 640 642 672 725 784 789 841 858 896 917 931 963 977 990 999 1003 1024 1055 1078 1121 1136 1142 1242 1254 1265 1313 1339 1344 1346 1351 1379 1385 1400 1413 1420 1424 1427 1440 1457 1544 2433 2567 2853 2924 2943 2944 2947 2997 2999 3028 3029 3030 3043 3103", "structure_Å": "Mo1 0.00 0.00 1.34; C2 5.77 3.22 2.61; H3 5.58 2.73 3.59; H4 6.60 2.68 2.11; H5 6.12 4.24 2.78; C6 4.50 3.19 1.79; O7 4.21 1.94 1.30; C8 3.53 4.21 1.91; H9 3.83 5.00 2.63; C10 2.01 4.03 1.96; C11 1.58 3.84 3.42; H12 2.10 2.97 3.84; H13 1.82 4.73 4.01; H14 0.49 3.65 3.45; O15 1.49 2.90 1.23; C16 1.05 0.77 5.51; H17 0.77 1.84 5.52; H18 1.87 0.60 6.21; H19 0.16 0.22 5.86; C20 1.38 0.34 4.12; O21 0.48 0.62 3.22; C22 2.55 -0.37 3.84; H23 3.23 -0.59 4.66; C24 2.90 -0.86 2.58; C25 4.11 -1.66 2.35; H26 3.79 -2.69 1.98; H27 4.71 -1.82 3.25; H28 4.78 -1.13 1.59; O29 2.15 -0.64 1.49; O30 -1.68 0.88 1.92; O31 -1.06 -1.64 1.28; O32 1.44 5.24 1.50; Mo(s) 0.21 0.02 -1.50; Mo(s) 0.25 2.59 -0.59; Mo(s) 2.48 -1.31 -0.63; Mo(s) -2.02 -1.29 -0.60; Mo(s) -2.07 1.33 0.18; Mo(s) 0.23 -2.64 0.08; Mo(s) 2.46 1.33 0.14; Mo(s) 4.71 2.55 -0.69; Mo(s) 4.62 5.07 0.11; Mo(s) 4.80 -2.61 0.06; Mo(s) 0.12 5.20 0.01"}}, "notes": ["Whatever has over nine atoms other than H is in a wider cell than the rest. Each energy is taken against its own cell's clean slab."], "run_times": ["a search for a fragment's poses with the learned potential PET-MAD (139 atoms): 2,664 s on 16 vCPUs (Intel Xeon).", "a search for a step's saddles with the learned potential PET-MAD (140 atoms): 7,354 s on 16 vCPUs (AMD EPYC).", "rev-vdW-DF2 search for a saddle and its ends in our DFT code, with the learned potential PET-MAD choosing the steps, 2 runs (140 atoms): 4,044 to 7,548 s each on 16 vCPUs (Intel Xeon).", "rev-vdW-DF2 relaxation of a slab in our DFT code (108 atoms): 110 s on 16 vCPUs (AMD EPYC).", "rev-vdW-DF2 single point on a slab in our DFT code, with a search for lower electronic states, 3 runs (108 to 140 atoms): 114 to 1,517 s each on 16 vCPUs (AMD EPYC, Intel Xeon).", "r²SCAN+rVV10 single point on a slab in our DFT code, with a search for lower electronic states, 2 runs (108 to 140 atoms): 337 to 413 s each on 16 vCPUs (AMD EPYC).", "optB88-vdW single point on a slab in our DFT code, with a search for lower electronic states, 2 runs (108 to 140 atoms): 138 to 412 s each on 16 vCPUs (AMD EPYC, Intel Xeon).", "RPBE single point on a slab in our DFT code, with a search for lower electronic states, 2 runs (108 to 140 atoms): 93 to 115 s each on 16 vCPUs (AMD EPYC).", "searches for saddles and their ends with a learned potential, and not DFT (140 atoms): 23 s on one shared H100.", "rev-vdW-DF2 force constants of an adsorbate by finite differences in our DFT code, 6 runs (140 atoms): 1,464 to 5,266 s each on 16 vCPUs (AMD EPYC, Intel Xeon)."]}